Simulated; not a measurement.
{"molecule": "GeF4(py)", "what": "The cross section and rate for the ionisation of tetrafluoro(pyridine)germanium by electrons, with its polarisability, in the gas", "formula": "C5H5F4GeN", "ligands": {"py": "pyridine"}, "about": "Each species is calculated as one molecule in vacuum, in its lowest form found. Molecules are chosen to fill series, and some have never been made.", "series": ["The ions of MF4(py), in the gas", "The ions of GeF4L (L neutral), in the gas"], "method": {"structure": "The lowest form found of the neutral, a singlet, from starts that the learned potential OrbMol-v2 proposed. It was relaxed in ωB97X-D3(BJ), in PySCF.", "cross_section": "The binary-encounter-Bethe (BEB) model of Kim and Rudd (Phys. Rev. A 50, 3954), a formula with no fitted constant, on the binding and kinetic energies of Hartree–Fock orbitals from PySCF 2.15.1. Those are in def2-TZVP. The level with the largest share (100%) of the orbital that ωB97X-D3(BJ)'s ion lacks is moved to ωB97M-V's vertical ionisation energy, as is any that lies above that, and the others keep Hartree–Fock's energies, which are often too deep. The rates depend strongly on those levels, so they're rougher than the peak. It's the total over all the ions that a collision gives, but leaves out excitation followed by autoionisation. Orbitals of like energies are listed together. Atoms beyond Ne have that basis uncontracted, and SBKJC core potentials, after Huo and Kim (Chem. Phys. Lett. 319, 576). Ionisation from those cores is left out.", "on_G₀W₀'s_levels": "The same sum, on ωB97X-D3(BJ)'s orbitals in that basis, with their binding energies from PySCF's G₀W₀ (density-fitted, by analytic continuation), and with no level moved. Each estimates a band of the photoelectron spectrum, without spin–orbit coupling, though beyond about 20 eV a real band often breaks up into satellites. Levels that DFT puts deeper than 40 eV only keep DFT's energies, and are marked so. A level's make-up is Löwdin's, in the free atoms' orbitals.", "dipole_and_polarisability": "ωB97M-V without its VV10 term, in PySCF, with all electrons in x2c-TZVPPall and diffuse functions. The polarisability is the electronic part alone, from the dipole in small static fields."}, "checks_against_measurements": ["On 13 measured peak cross sections of main-group molecules (etchants, CO2 and halides of Si, Ga, Ge and Sn), BEB on Hartree–Fock's levels is off by a mean of 1.54 Å² (20.6%), and it misses the limits that were set beforehand (20% in values, 50% in their differences, and 85% of those with the right sign). Its mean signed error is -9.8%, and its largest is 3.71 Å². Its differences between related molecules are 38% off, and 10 of the 11 that are clearly not zero have the right sign. On those 13, BEB on G₀W₀'s levels is off by 22.7%, and misses the limits too. On 7 more (alcohols, oxides of nitrogen and C2H2), which are too few to judge, the two are off by 12.5% and 20.6%, or 16.1% and 19.5% with a rough value for SiMe4.", "The rates, and the cross sections away from the peak, aren't checked.", "On 240 measured photoelectron bands up to 20 eV, of 50 small closed-shell molecules with no metal (matched in order), G₀W₀ is off by a mean of 0.24 eV (1.6%) and at most 1.0 eV, which passes the limit of 3% that was set beforehand. On 58 measured first bands of closed shells, many with heavy atoms, G₀W₀ is off by a mean of 0.15 eV (1.3%) and at most 0.5 eV, which passes the limit of 3% that was set beforehand. Radicals' aren't checked.", "On 16 measured polarisabilities (of hydrides, halides, three metallocenes and OsO4), ωB97M-V is off by a mean of 0.31 Å³ (3.6%), which passes the limit of 6% that was set beforehand, as do its trends. It had no case like this one, so this counts as unchecked."], "vertical_ionisation_energy_eV": {"ωB97M-V": 10.82, "PBE0-D3(BJ)": 10.8, "r²SCAN-D4": 10.6, "B2GP-PLYP-D3(BJ)": 10.93}, "Hartree–Fock_orbitals_[binding_eV,kinetic_eV,electrons]": [[10.7, 29.0, 2, "moved to the ionisation energy"], [12.0, 33.3, 2], [13.9, 54.1, 2], [15.5, 41.0, 2], [16.0, 83.0, 4], [16.3, 46.3, 2], [16.3, 84.2, 2], [16.7, 54.1, 2], [17.1, 83.8, 4], [17.2, 71.4, 4], [17.8, 71.5, 2], [18.0, 53.6, 2], [18.7, 60.7, 4], [18.7, 71.7, 2], [19.0, 45.7, 2], [19.6, 43.4, 2], [21.0, 41.4, 2], [22.1, 48.1, 2], [24.9, 42.5, 4], [29.6, 44.2, 2], [31.0, 44.2, 2], [36.2, 50.1, 2], [41.2, 105.5, 2], [42.4, 102.2, 6], [307.8, 435.9, 10], [425.8, 601.9, 2], [714.7, 1013.4, 8]], "BEB_cross_section_Å²": {"12 eV": 0.136, "15 eV": 0.778, "20 eV": 2.92, "30 eV": 8.1, "50 eV": 13.6, "70 eV": 15.6, "100 eV": 16.2, "200 eV": 14.1, "500 eV": 8.94, "1000 eV": 5.59}, "its_peak": {"eV": 98, "Å²": 16.3}, "BEB_rate_coefficient_for_Maxwellian_electrons_m³_per_s": {"kT = 2 eV": {"value": 1.2e-16, "with_the_methods'_highest_and_lowest_ionisation_energies": [1.2e-16, 1.4e-16]}, "kT = 3 eV": {"value": 1.3e-15, "with_the_methods'_highest_and_lowest_ionisation_energies": [1.3e-15, 1.4e-15]}, "kT = 5 eV": {"value": 1.1e-14, "with_the_methods'_highest_and_lowest_ionisation_energies": [1.1e-14, 1.2e-14]}, "kT = 10 eV": {"value": 7.8e-14, "with_the_methods'_highest_and_lowest_ionisation_energies": [7.8e-14, 7.9e-14]}}, "on_G₀W₀'s_levels": {"G₀W₀_levels_[binding_eV,kinetic_eV,electrons,make-up]": [[10.9, 31.7, 2, "97% C 2p"], [11.8, 39.1, 2, "64% C 2p, 27% N 2p"], [12.5, 62.1, 2, "37% N 2p, 26% F 2p"], [13.7, 87.3, 4, "96% F 2p"], [14.2, 86.7, 2, "94% F 2p"], [14.4, 54.3, 2, "41% C 2p, 33% F 2p"], [14.6, 85.9, 2, "98% F 2p"], [14.9, 74.9, 6, "83% F 2p"], [15.0, 83.3, 2, "98% F 2p"], [15.1, 59.3, 2, "45% F 2p, 35% C 2p"], [15.8, 51.9, 2, "43% F 2p, 32% C 2p"], [16.3, 36.6, 2, "66% C 2p, 23% H 1s"], [16.3, 56.5, 2, "52% F 2p, 20% C 2p"], [16.7, 51.2, 2, "36% F 2p, 25% C 2p"], [16.7, 73.0, 2, "84% F 2p"], [17.4, 36.6, 2, "42% C 2p, 36% H 1s"], [17.6, 42.8, 2, "74% C 2p"], [19.0, 46.4, 2, "36% F 2p, 28% C 2p"], [19.8, 40.0, 2, "25% C 2p, 22% F 2p"], [22.0, 43.3, 4, "40% C 2p, 29% C 2s"], [25.6, 45.2, 2, "59% C 2s"], [26.6, 45.3, 2, "55% C 2s, 26% C 2p"], [30.8, 51.1, 2, "39% N 2s, 32% C 2s"], [35.2, 106.4, 2, "91% F 2s"], [36.0, 105.1, 4, "88% F 2s"], [36.7, 95.7, 2, "83% F 2s"], [281.6, 435.4, 10, "99% C 1s", "DFT's"], [394.5, 601.3, 2, "100% N 1s", "DFT's"], [672.9, 1012.9, 8, "100% F 1s", "DFT's"]], "BEB_cross_section_Å²": {"12 eV": 0.129, "15 eV": 0.974, "20 eV": 4.32, "30 eV": 10.5, "50 eV": 16.6, "70 eV": 18.7, "100 eV": 19.1, "200 eV": 16.4, "500 eV": 10.3, "1000 eV": 6.38}, "its_peak": {"eV": 92, "Å²": 19.2}, "BEB_rate_coefficient_for_Maxwellian_electrons_m³_per_s": {"kT = 2 eV": 1.6e-16, "kT = 3 eV": 1.8e-15, "kT = 5 eV": 1.5e-14, "kT = 10 eV": 1e-13}, "agreement": "Its first level, at 10.92 eV, is 1% above ωB97M-V's vertical ionisation energy. Its peak is 18% above that on Hartree–Fock's levels, and its rate at kT = 3 eV is 36% above theirs."}, "in_ωB97M-V": {"dipole_moment_D": 8.85, "mean_polarisability_Å³": 13.5}, "atoms_in_ωB97X-D3(BJ)_Å": "Ge 0.000 0.000 0.000; F -0.300 1.686 -0.258; F 1.450 -0.403 0.858; F -1.062 -0.169 1.357; F -0.807 -1.190 -0.968; C 2.322 1.068 -1.486; C 3.243 1.307 -2.496; C 3.096 0.634 -3.710; C 2.031 -0.251 -3.865; C 1.151 -0.437 -2.804; N 1.302 0.212 -1.645; H 2.390 1.565 -0.517; H 4.060 2.010 -2.328; H 3.805 0.799 -4.525; H 1.876 -0.799 -4.797; H 0.301 -1.116 -2.864", "run_times": ["ωB97X-D3(BJ) relaxations of a neutral species, with its vibrations, and its single points in four functionals and with spin–orbit coupling, and its ions at that structure, its Hartree–Fock orbitals and its dipole in small fields, in PySCF (16 atoms): 1,572 s on 8 vCPUs (AMD EPYC).", "ωB97X-D3(BJ) single points of a neutral and its cation, with the neutral's Hartree–Fock orbitals and G0W0 levels, in PySCF (16 atoms): 289 s on 8 vCPUs (AMD EPYC)."]}